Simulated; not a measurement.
{"step": "O–H → H on another O, sought towards the channel's middle, in a cell of charge +1", "site": "one of the stack's own O atoms", "place": "0.7 Å into the amorphous In₃GaZn₂O₈ from interface 2, amorphous In₃GaZn₂O₈ over amorphous HfO₂", "stack": "amorphous HfO₂ on amorphous In₃GaZn₂O₈", "series": ["a proton's hop in amorphous In₃GaZn₂O₈, towards the channel's middle, in a stack of amorphous HfO₂ on amorphous In₃GaZn₂O₈, by its depth at interface 2, amorphous In₃GaZn₂O₈ over amorphous HfO₂"], "model": "The clean cell has 260 atoms and is 11.0 × 11.0 Å in the plane. It repeats 14 Å of amorphous In₃GaZn₂O₈ and 12 Å of amorphous HfO₂, with no vacuum. The periodic stack has 14 Å of amorphous In₃GaZn₂O₈ and 12 Å of amorphous HfO₂, with two abrupt interfaces and no hydrogen. Both glasses were melted and quenched together, with walls to keep their cations from mixing, on the learned potential NEP89, and then annealed on the learned potential PET-MAD, while a restraint kept the layers from polarising along the normal. This one was chosen from 8 that r²SCAN relaxed, by their energies, gaps, built-in fields and odd coordinations. It was quenched as InGaZnO₄, and In then replaced half of the Ga, evenly in depth and on the sites with more neighbours. r²SCAN aged it by keeping whichever of 812 local disturbances lowered it, and relaxed its atoms and its period at a fixed area. The glass rearranged on that replacement, with atoms moving by up to 2.3 Å, so a site may have other neighbours than in the InGaZnO₄ stack. The disorder of so small a cell leaves a built-in field of about 0.4 V/nm in the amorphous In₃GaZn₂O₈, in r²SCAN. It is one model of many possible local structures.", "method": "Plane-wave PAW DFT in our DFT code, with waves that fade out about a cutoff of 510 eV and end at 561, the one k-point (¼, ¼, ¼) and 0.01 eV of Gaussian smearing. A model of springs sketched routes for this step, with its possible partners and the sides from which they meet. A learned potential followed those, and proposed 3 routes. The meta-GGA r²SCAN took a single point at each one's top, and relaxed the ends of the lowest 2, with all atoms free in a fixed lattice. It ran a climbing-image nudged elastic band of five inner images on 1 of them. The screened hybrid HSE06 then relaxed that route's ends and band again. The values in the double range-separated hybrid HISS are single points on HSE06's structures. A charge's periodic images are removed by this study's own solution of Komsa and Pasquarello's model for layered dielectrics. A band edge is the bulk's in the same functional, lined up by the potential in its layer. Every functional's start, top and end were solved with a search for lower electronic states. This is one step at one site of one model, and another mechanism can be lower. The energies have no vibrations, tunnelling or temperature.", "known_errors": "Against 10 measured activation energies of H₂'s reaction with dangling bonds and of the H's loss, with zero-point terms, HSE06 was 0.35 eV off on average (16% of their size). That missed our marks, but beat predicting no change between like cases. The others' mean misses were: HISS 0.36 eV (17%), r²SCAN 0.39 eV (18%). At the Si and Ge of a channel, its barriers counted from H₂ in the gas were on average 0.33 eV too low (21%), and its energies to free an H atom 0.48 eV too high (18%). Some of the measured barriers count from H₂ dissolved in the oxide, which could move that first error by 0.1 eV (6%) either way. Those are all in Si, SiGe, SiC or SiO₂, and no other material's, passivant's or step's energy was checked. In 162 cases drawn at random, a wider search from another seed found a top over 0.1 eV lower in r²SCAN for 11, by up to 1.05 eV (65% of its barrier). In 124 cases, VASP's r²SCAN barrier on the same structures differed by 0.01 eV on average (0.9%).", "notes": ["In HSE06 and r²SCAN the end lies under 0.03 eV below the top, and so is hardly a minimum."], "conventions": "The reaction energy is the end's less the start's. Each is this route's own local minimum, with the reactants or the products side by side, and their lowest form can lie well under it. Atoms keep their numbers in the clean stack, but for added ones and the site's own H, which follow those, and z runs across the layers. Each near atom is given in one periodic image, so a bond may cross the cell's edge. An IAO charge is an atom's charge in our DFT code's intrinsic atomic orbitals. This thin cell's gap is wider than the bulk's, so it can hold a carrier on atoms that it would leave in a thick layer.", "bonds_in_HSE06": {"broken": ["O62–H261"], "formed": ["O203–H261"]}, "barrier_eV": {"HSE06": 0.26, "HISS": 0.31, "r²SCAN": 0.24}, "reverse_barrier_eV": {"HSE06": 0.02, "HISS": 0.03, "r²SCAN": 0.02}, "reaction_energy_eV": {"HSE06": 0.24, "HISS": 0.28, "r²SCAN": 0.22}, "agreement_of_the_functionals": {"spread_of_the_barrier": "0.07 eV, or 27% of HSE06's barrier", "all_give_the_reaction_energy_one_sign": true}, "paths": {"HSE06": {"distance_along_it_angstrom": [0.0, 0.21, 0.4, 0.62, 0.83, 1.03, 1.28], "uncorrected_energy_eV": [0.0, 0.01, 0.04, 0.16, 0.26, 0.24, 0.24], "lengths_angstrom": {"O62–H261": [0.99, 0.99, 1.01, 1.09, 1.3, 1.47, 1.55], "O203–H261": [1.68, 1.65, 1.57, 1.36, 1.13, 1.04, 1.02]}}, "r²SCAN": {"distance_along_it_angstrom": [0.0, 0.21, 0.41, 0.63, 0.84, 0.95, 1.27], "uncorrected_energy_eV": [0.0, 0.01, 0.04, 0.15, 0.24, 0.23, 0.22], "lengths_angstrom": {"O62–H261": [0.99, 1.0, 1.02, 1.1, 1.32, 1.41, 1.56], "O203–H261": [1.68, 1.64, 1.56, 1.35, 1.13, 1.07, 1.02]}}}, "hydrogen's_vibrations_in_r²SCAN": {"moving_atoms_with_all_others_held": ["H261"], "harmonic_modes_per_cm": {"start": [914, 1248, 3021], "top": [758, 1313, 1624], "end": [1123, 1342, 2524]}, "note": "The top's unstable mode needs atoms that are held here, so it isn't among these, and the top's zero-point term keeps a mode too many.", "zero_point_energy_to_add_eV": {"barrier": {"H": -0.092, "D": -0.065}, "reverse_barrier": {"H": -0.08, "D": -0.057}, "reaction_energy": {"H": -0.012, "D": -0.009}}}, "rates": {"about": "Estimates as (kT/h) exp(−barrier/kT), with any zero-point term above, and with no entropy or tunnelling. They are for atoms that already lie as at that end, so the supply of a reactant isn't in them. A barrier under 0.15 eV has none, nor has a path with no top between its ends, or an end that is held or that lies over a dip. The isotope ratio is from the harmonic partition functions of the modes above. An error of 0.1 eV is a factor of 18 at 125 °C, and of 6 at 400 °C.", "forward at 125 °C": {"log10_per_second": {"HSE06": 10.8, "HISS": 10.2}, "spread_in_decades": 0.6, "rate_over_that_with_D_for_every_moving_H": 2.1}, "forward at 400 °C": {"log10_per_second": {"HSE06": 11.9, "HISS": 11.5}, "spread_in_decades": 0.4, "rate_over_that_with_D_for_every_moving_H": 1.5}}, "electrons_in_HSE06": {"gap of amorphous In₃GaZn₂O₈, eV": 2.26, "start": {"iao_charges": {"H261": 0.35, "O62": -0.75, "O203": -0.82}}, "top": {"iao_charges": {"H261": 0.35, "O62": -0.82, "O203": -0.75}}, "end": {"iao_charges": {"H261": 0.35, "O62": -0.84, "O203": -0.72}}}, "ends_in_HSE06": {"start": [{"atom": "H261", "bonds_angstrom": {"O62": 0.987}}, {"atom": "O62", "bonds_angstrom": {"H261": 0.987, "In31": 2.121, "In35": 2.331, "Hf169": 2.351}, "bond_angles_degrees": [93.6, 94.1, 102.9, 118.7, 121.2, 125.3]}, {"atom": "O203", "bonds_angstrom": {"Ga10": 1.889, "In6": 2.047, "In38": 2.116}, "bond_angles_degrees": [97.8, 107.3, 154.9]}], "end": [{"atom": "H261", "bonds_angstrom": {"O203": 1.017}}, {"atom": "O62", "bonds_angstrom": {"In31": 2.069, "In35": 2.202, "Hf169": 2.294}, "bond_angles_degrees": [105.9, 111.5, 115.6]}, {"atom": "O203", "bonds_angstrom": {"H261": 1.017, "Ga10": 1.986, "In6": 2.118, "In38": 2.261}, "bond_angles_degrees": [76.2, 93.9, 95.8, 99.7, 107.7, 158.1]}]}, "near_atoms_in_HSE06_angstrom": {"start": {"H261": [0.14, 0.03, -0.44], "O203": [-0.45, -0.52, 1.04], "O62": [0.56, 0.5, -1.2], "In38": [1.01, -1.95, 0.51], "Ga10": [-1.96, -1.44, 0.4], "In31": [-1.2, 1.59, -1.67], "O233": [-2.42, 0.0, -0.74], "In6": [-1.1, 1.26, 1.81], "In35": [2.25, 1.44, 0.08], "O234": [0.53, 2.36, 1.08], "O134": [2.63, -0.52, 0.9], "O133": [-0.85, -2.94, 0.19], "O75": [-1.94, 2.37, 0.15], "O98": [1.53, -2.11, -1.46], "Hf169": [1.74, -0.55, -2.95], "O186": [3.22, 0.39, -1.83], "O86": [0.09, -1.62, -3.48], "O244": [1.07, 1.29, -3.66], "O207": [-0.22, 3.49, -1.96], "O222": [-3.11, -1.91, 1.76], "O123": [1.19, -0.99, 3.78], "O238": [2.45, 3.02, -1.31]}, "top, those over 0.1 Å from the start": {"H261": [0.0, 0.0, 0.0], "O203": [-0.41, -0.41, 0.97], "O62": [0.61, 0.38, -1.09], "In31": [-1.06, 1.47, -1.67], "In6": [-1.15, 1.36, 1.83], "O98": [1.6, -2.19, -1.48]}, "end, those over 0.1 Å from the start": {"H261": [-0.09, 0.01, 0.22], "O203": [-0.44, -0.39, 1.09], "O62": [0.67, 0.32, -1.09], "In38": [1.09, -1.89, 0.39], "In31": [-1.0, 1.41, -1.66], "In6": [-1.19, 1.44, 1.87], "O133": [-0.78, -2.81, 0.15], "O75": [-1.94, 2.35, 0.05], "O98": [1.66, -2.23, -1.51]}}, "run_times": ["r²SCAN relaxation in our DFT code (260 atoms): 135 s on 16 vCPUs (AMD EPYC).", "r²SCAN single point with a search for lower states in our DFT code, 4 runs (260 to 261 atoms): 209 to 293 s each on 32 vCPUs (AMD EPYC).", "sketches of the reaction's routes from a model of springs: 5 s on 2 vCPUs (AMD EPYC).", "searches for saddles and their ends with a learned potential, and not DFT (261 atoms): 24 s on one shared H100.", "r²SCAN single point in our DFT code, 3 runs (261 atoms): 128 to 139 s each on 16 vCPUs (AMD EPYC).", "r²SCAN relaxation of a reaction's end in our DFT code, 4 runs (261 atoms): 341 to 518 s each on 16 vCPUs (AMD EPYC).", "r²SCAN elastic band in our DFT code (261 atoms): 701 s on 32 vCPUs (AMD EPYC).", "HSE06 relaxation in our DFT code (260 atoms): 35 s on one H200.", "HSE06 single point with a search for lower states in our DFT code (260 atoms): 1,199 s on 32 vCPUs (AMD EPYC).", "HSE06 relaxation of a reaction's end in our DFT code (261 atoms): 26 s on one H200.", "HSE06 relaxation of a reaction's end in our DFT code (261 atoms): 25 s on one H100.", "HSE06 elastic band in our DFT code (261 atoms): 117 s on one H200.", "HSE06 single point with a search for lower states in our DFT code, 2 runs (261 atoms): 63 to 67 s each on one H100.", "HSE06 single point with a search for lower states in our DFT code (261 atoms): 59 s on one H200.", "HISS single point with a search for lower states in our DFT code (261 atoms): 94 s on one H100.", "HISS single point with a search for lower states in our DFT code (260 atoms): 1,479 s on 32 vCPUs (AMD EPYC).", "HISS single point with a search for lower states in our DFT code, 2 runs (261 atoms): 79 to 83 s each on one H200.", "r²SCAN displacements of hydrogen in our DFT code, 3 runs (261 atoms): 330 to 535 s each on 16 vCPUs (AMD EPYC)."]}